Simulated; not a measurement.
{"formula": "Tl2AgBaBr5", "space_group": "Cmc2_1", "property": "orbital make-up of the electronic states", "method": {"name": "r²SCAN+rVV10, with Löwdin's projections of the states", "program": "our DFT code", "known_error": "In our tests on 61 crystals, our DFT code and VASP agreed within 0.05 eV on a centre and 1 point on a share nine times in ten, but another choice of orbitals often changes a share by 10 to 60% of itself, and typically moves a centre by 0.1 eV, or by 0.3 for an early metal's d and 0.7 for a metal's p."}, "notes": ["Our DFT code projects the states on free atoms' orbitals, made orthogonal by Löwdin's method, and our own script averages over energy, so counts and shares are approximate.", "A shell's centre is the mean energy of the middle 80% of its filled states, over all its element's atoms, and its marks are the means around their 10% and 90% points. Its count includes its share of the bonds, so a formally empty shell has one too.", "The shares of the highest filled and the lowest empty state are means over any states that are degenerate with them. Those within 0.3 eV can differ, since a flatter band nearby can outweigh that state.", "The rest of the states lies in shells that aren't named, such as most elements' outer s, or in no orbital, as between the atoms. Most metals' empty p shells aren't projected on, so their neighbours' counts and shares take in part of that weight.", "The empty d shell of Ba is projected on for the shares, and not for the counts.", "The d shell of Ba is wide enough to take in part of the neighbours' states, so its weight in the filled states can be too high.", "These states are calculated without spin–orbit coupling, which would split Ba 5p, Br 4p and Tl 6p.", "The remaining notes are on the crystal's structure and ground state.", "r²SCAN+rVV10 puts Cu's and Ag's filled d levels too high, so such a compound's gap is typically 1 to 2 eV too narrow, and can close.", "With spin–orbit coupling a gap in r²SCAN+rVV10 is usually too narrow, so it needn't be nearer the real one than the gap without."], "caution": "The crystal's structure or ground state is in some doubt; see the notes after the results.", "values": {"filled_shells": {"Tl 6s": {"electrons_per_atom": 1.9, "centre_eV": -3.66, "lower_mark_eV": -4.9, "upper_mark_eV": -0.5}, "Tl 6p": {"electrons_per_atom": 0.9, "centre_eV": null, "lower_mark_eV": null, "upper_mark_eV": -1.0}, "Ag 4d": {"electrons_per_atom": 9.9, "centre_eV": -2.27, "lower_mark_eV": -3.5, "upper_mark_eV": -0.7}, "Ba 5p": {"electrons_per_atom": 6.0, "centre_eV": -11.92, "lower_mark_eV": -12.4, "upper_mark_eV": -11.8}, "Br 4p": {"electrons_per_atom": 5.5, "centre_eV": -1.85, "lower_mark_eV": -3.6, "upper_mark_eV": -0.6}}, "shares_within_0.3_eV_of_the_valence_band_top_percent": {"Br 4p": 65, "Ag 4d": 18, "Tl 6s": 13, "Tl 6p": 2, "Ba 5d": 1, "the rest": 1}, "shares_within_0.3_eV_of_the_conduction_band_bottom_percent": {"Tl 6p": 54, "Ba 5d": 12, "Br 4p": 8, "Tl 6s": 1, "the rest": 25}, "shares_of_the_highest_filled_state_percent": {"Br 4p": 61, "Ag 4d": 28, "Tl 6s": 7, "Tl 6p": 2, "Ba 5d": 1, "the rest": 1}, "shares_of_the_lowest_empty_state_percent": {"Tl 6p": 60, "Ba 5d": 16, "Br 4p": 4, "the rest": 20}}, "structure": {"cell": {"a": 4.57, "b": 18.876, "c": 13.3}, "sites": [["Tl", "4a", 0, 0.1024, 0], ["Tl", "4a", 0, 0.1613, 0.3156], ["Ag", "4a", 0, 0.4815, 0.3163], ["Ba", "4a", 0, 0.1526, 0.6067], ["Br", "4a", 0, -0.0044, 0.7167], ["Br", "4a", 0, 0.2694, 0.9726], ["Br", "4a", 0, 0.3359, 0.2834], ["Br", "4a", 0, 0.328, 0.6516], ["Br", "4a", 0, 0.461, 0.9977]], "relaxed_in": "r²SCAN+rVV10", "starting_structure": "a calculated one from the Alexandria database"}, "ground_state": {"method": "r²SCAN+rVV10", "program": "our DFT code", "energy_above_hull_meV_per_atom": 40, "magnetic_order": "none"}, "notes_on_the_results": {"notes": ["Part of Tl 6p lies far down, among the s bands, which pull its lower mark down to −14.2 eV, and can pull its centre too, which comes out at −4.19 eV, so neither is given as a value.", "Energies are from the valence-band top, and states are counted down to −12 eV, or −17 for Tl 6s, Tl 6p, Ba 5p and Br 4p. A shell may have gaps between its marks, so its centre is a mean and needn't be a level. Weight in a distant band can pull a mark far out, and the centre too.", "The highest energy at which Ba 5p holds most of the states is −11.75 eV, and the next band begins 1.55 eV above that.", "The remaining notes are on the crystal's structure and ground state.", "The crystal's relaxation moved far from the starting structure."]}, "run_times": {"this_property": ["Our DFT code, r²SCAN+rVV10 single point with density of states, 2 runs (18 atoms, 108 k-points, 845-point k-mesh for the density of states): 3.6 min each on 16 vCPUs (Intel Xeon).", "Of these, the runs added for the analysis of the shells (methods run: r²SCAN+rVV10) used 58 vCPU-minutes.", "Of these, the runs added for the analysis of the band edges (methods run: r²SCAN+rVV10) used 58 vCPU-minutes.", "A calculation may also rest on runs that weren't added for it."]}}